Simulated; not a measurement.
{"formula": "SrPt5Ga2", "space_group": "Immm", "property": "plasma frequency and Fermi velocity", "method": {"name": "r²SCAN", "program": "The DFT code and BoltzTraP2 26.3.1", "known_error": "In our tests on 28 metals, its plasma frequencies missed the measured ones by 13% in the median and were mostly too high, most of all in the magnets Fe and FeSn, at 1.7 and 2.6 times the measured."}, "notes": ["BoltzTraP2 interpolated the bands from 268 irreducible k-points. The sums over the Fermi surface are at 300 K, without spin–orbit coupling. The plasma frequency is Drude's, unscreened. All electrons are taken to have one mean free path λ, which isn't calculated. Correlations that make electrons heavier are left out."], "values": {"plasma_frequency_eV": 4.59, "rms_fermi_velocity_1e5_m_per_s": 6.79, "resistivity_times_mean_free_path_1e-16_ohm_m2": 17.0, "lowest_plasma_frequency_eV": 3.58, "highest_plasma_frequency_eV": 5.23, "resistivity_times_mean_free_path_along_best_axis_1e-16_ohm_m2": 13.5, "resistivity_times_mean_free_path_along_worst_axis_1e-16_ohm_m2": 25.3}, "structure": {"cell": {"a": 3.951, "b": 7.188, "c": 10.003}, "sites": [["Sr", "2a", 0, 0, 0], ["Pt", "2d", 0.5, 0, 0.5], ["Pt", "8l", 0, 0.1946, 0.3539], ["Ga", "4j", 0.5, 0, 0.2548]], "relaxed_in": "r²SCAN", "starting_structure": "a calculated one from the Alexandria database"}, "ground_state": {"method": "r²SCAN", "program": "dft", "energy_above_hull_meV_per_atom": 22, "magnetic_order": "none"}, "notes_on_the_results": {"notes": ["The plasma frequency is 5.23 eV along b, 4.80 along a and 3.58 along c, with a root mean square of 4.59. On their own k-mesh, these sums have 0.31 states per eV and atom at the Fermi level.", "The resistivity times λ is 13.5 × 10⁻¹⁶ Ω m² along b, 15.9 along a and 25.3 along c, with a harmonic mean of 17.0."]}, "run_times": {"this_property": ["r²SCAN single point with band energies (8 atoms, 320 k-points, bands at 98 k-points): 23 s on 4 vCPUs (AMD EPYC).", "r²SCAN single point with band energies, 2 runs (8 atoms, 320 k-points): 15 s (bands at 268 k-points) and 17 s (bands at 320 k-points) on 16 vCPUs (AMD EPYC).", "BoltzTraP2, band interpolation and Boltzmann transport, 2 runs (8 atoms): 10 s (4 bands, 98 irreducible k-points) and 10 s (5 bands, 268 irreducible k-points) on 4 vCPUs (AMD EPYC).", "Together these used 11 vCPU-minutes."]}}